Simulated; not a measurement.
{"formula": "FrMnP", "space_group": "P4/nmm", "property": "electric field gradients and quadrupole couplings", "method": {"name": "r²SCAN+rVV10", "program": "dft", "known_error": "In our tests on 74 crystals, none a known magnet or with a U, 83 quadrupole couplings lay typically 10% from the measured ones, but small ones can be far off, and in four salts with nearly degenerate d orbitals Fe's Mössbauer splittings were mostly 1.6 to 3 times too large."}, "notes": ["The gradients are for atoms at rest. Vzz is the tensor's principal value of largest size. A coupling is the size of eQVzz/h, for the isotope's tabulated quadrupole moment Q (Stone, IAEA, INDC(NDS)-0833, 2021).", "We haven't compared a gradient at Fr with measurement, so the known error doesn't cover it.", "The gradients are those of the magnetic state, whose order, uneven filling of the orbitals or slight distortion can give a site a gradient or an asymmetry that the structure's symmetry forbids. Where it makes a site's atoms differ, the largest is given. An NQR line leaves out the hyperfine field of that order, which would split it.", "The values leave out spin–orbit coupling.", "The remaining notes are on the crystal's structure and ground state.", "Nearly all the compounds of Fr from which the hull is built are copies of like elements' compounds, so a missing competing phase is likelier than usual.", "Without a U, the gap in r²SCAN+rVV10 of a compound with moments on an open d shell can be several times too narrow.", "r²SCAN+rVV10 can choose the wrong magnetic order, or give one to a crystal that really has none."], "caution": "The crystal's structure or ground state is in some doubt; see the notes after the results.", "structure": {"origin_choice": 2, "cell": {"a": 4.217, "c": 9.441}, "sites": [["Fr", "2c", 0.25, 0.25, 0.3386], ["Mn", "2a", 0.75, 0.25, 0], ["P", "2c", 0.25, 0.25, 0.8616]], "relaxed_in": "r²SCAN+rVV10", "starting_structure": "a guess, made by putting other elements into another crystal's structure, with its cell estimated from like compounds, by learned potentials and a fit to DFT's volumes"}, "values": {"sites": {"Fr": {"Vzz_1e21_V_per_m2": 6.15, "asymmetry": 0.0}, "Mn": {"Vzz_1e21_V_per_m2": 3.2, "asymmetry": 0.0, "Vzz_axis": "along c", "isotope": "55Mn", "quadrupole_coupling_size_MHz": 25.5, "highest_NQR_line_MHz": 7.66}, "P": {"Vzz_1e21_V_per_m2": -0.32, "asymmetry": 0.0}}}, "ground_state": {"method": "r²SCAN+rVV10", "program": "dft", "energy_above_hull_meV_per_atom": 0, "magnetic_order": "antiferromagnetic"}, "notes_on_the_results": {"notes": ["By Löwdin's projections, Mn's d orbitals hold 5.53 electrons, and dxy + dx²−y² − (dxz + dyz)/2 − dz² is +0.06, with z along the axis of Vzz. These counts move charge from anions to cations, so they compare only between sites with like neighbours, and to about 0.03 electron. A positive imbalance makes Vzz more positive, but uneven p orbitals, which aren't counted, often outweigh it.", "The remaining notes are on the crystal's structure and ground state.", "The crystal's relaxation moved far from the starting structure."]}, "run_times": {"this_property": ["r²SCAN+rVV10 single point with electric field gradients (12 atoms, 128 k-points, spin-polarised): 21 s on 16 vCPUs (Intel Xeon).", "r²SCAN+rVV10 single point (12 atoms, 128 k-points, spin-polarised): 11 s on 16 vCPUs (AMD EPYC).", "Together these used 8.5 vCPU-minutes."]}}